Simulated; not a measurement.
{"formula": "SrFeP2O7", "space_group": "P2_1/c", "property": "magnetic ground state among collinear orders", "method": {"name": "r²SCAN+U (U = 2.5 eV on Fe)", "program": "dft", "known_error": "On oxides and halides with a U in our tests, it told rightly whether a magnet has a net moment or is an antiferromagnet in 158 of 184, missed measured ordered moments by 0.3 μB on average, and gave an order to 10 of 11 that really have none. Its competing phases and elements may have used one too. Put on one zero, their energies agreed within 0.13 meV per atom in nine of ten, but about one magnetic run in fifty ended in another state."}, "notes": ["The moments are spins alone, and a site's is that within a sphere whose radius is about 0.4 of its atom's shortest bond.", "In our tests on oxides, the gap in r²SCAN with a U missed measured ones by 0.5 eV on average, and was about as often too wide as too narrow."], "caution": "Some of these results are doubtful; see the notes after them.", "values": {"magnetic_order": "antiferromagnetic", "kind_of_order_is_decided_in_this_method": true, "net_moment_μB_per_formula_unit": 0.0, "site_moments_μB": {"Fe": [3.4, -3.4]}, "list_of_orders": [{"order": "spins opposed in none of the Fe–Fe pairs at 4.12 Å, all at 5.04 Å and all at 5.58 Å", "energy_meV_per_magnetic_atom": -1.1}, {"order": "the ground state's order (spins opposed in all of the Fe–Fe pairs at 4.12 Å, all at 5.04 Å and all at 5.58 Å)", "energy_meV_per_magnetic_atom": -1.0}, {"order": "spins opposed in none of the Fe–Fe pairs at 4.12 Å, all at 5.04 Å and half at 5.58 Å", "energy_meV_per_magnetic_atom": -0.8}, {"order": "spins opposed in all of the Fe–Fe pairs at 4.12 Å, none at 5.04 Å and all at 5.58 Å", "energy_meV_per_magnetic_atom": -0.7}, {"order": "parallel spins", "energy_meV_per_magnetic_atom": 0}]}, "structure": {"cell": {"a": 5.378, "b": 8.264, "c": 13.79, "beta": 112.6}, "sites": [["Sr", "4e", 0.0644, 0.161, 0.2782], ["Fe", "4e", 0.4262, 0.1498, 0.6055], ["P", "4e", 0.2056, 0.6995, 0.0188], ["P", "4e", 0.4129, 0.5366, 0.6644], ["O", "4e", 0.0615, 0.1687, 0.4703], ["O", "4e", 0.1985, 0.6839, 0.9078], ["O", "4e", 0.2819, 0.6197, 0.7318], ["O", "4e", 0.2857, 0.0602, 0.7943], ["O", "4e", 0.2865, 0.6144, 0.5489], ["O", "4e", 0.3266, 0.1397, 0.151], ["O", "4e", 0.4322, 0.5976, 0.0977]], "relaxed_in": "r²SCAN+U (U = 2.5 eV on Fe)", "starting_structure": "a measured one from the Crystallography Open Database"}, "ground_state": {"method": "r²SCAN+U", "program": "dft", "energy_above_hull_meV_per_atom": 0}, "notes_on_the_results": {"notes": ["By their coarse meshes of k-points, the list's energies can be several meV off.", "Spins are opposed in all of the Fe–Fe pairs at 4.12 Å and in all at 5.04 Å. The spins form alternating (001) layers, 2.7 to 3.7 Å apart.", "This is the lowest state found from 14 collinear starts. The list's distances and energies, per Fe, are from rougher runs with fewer k-points, on the structure relaxed from parallel spins. With the full k-points, and relaxed only where that promised a gain, this state lies 1.0 meV per Fe below parallel spins. Relaxing this order promised next to no gain, so its structure is the one to which the parallel start relaxed. The order that is lowest in the list has no final run to set against this one, so the pattern of the opposed spins is in doubt. The list leaves out further states, from −0.7 up.", "The electrons with a U may settle in several states, and this is the lowest that a search found in this cell."]}}